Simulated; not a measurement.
{"formula": "Cs4RbU3O12", "space_group": "Im-3m", "property": "electric field gradients and quadrupole couplings", "method": {"name": "r²SCAN", "program": "dft", "known_error": "In our tests on 74 crystals, none a known magnet or with a U, 83 quadrupole couplings lay typically 10% from the measured ones, but small ones can be far off, and in four salts with nearly degenerate d orbitals Fe's Mössbauer splittings were mostly 1.6 to 3 times too large."}, "notes": ["The gradients are for atoms at rest. Vzz is the tensor's principal value of largest size. A coupling is the size of eQVzz/h, for the isotope's tabulated quadrupole moment Q (Stone, IAEA, INDC(NDS)-0833, 2021). A site's number counts its element's sites in the structure's order.", "Spin–orbit coupling is left out, which can move the gradients at and beside U. In our tests it moved some heavy elements' by next to nothing, and Bi's in Bi₂Se₃ by over half.", "The gradients are those of the magnetic state, whose order, uneven filling of the orbitals or slight distortion can give a site a gradient or an asymmetry that the structure's symmetry forbids. Where it makes a site's atoms differ, the largest is given. An NQR line leaves out the hyperfine field of that order, which would split it.", "The remaining notes are on the crystal's structure and ground state.", "Without a U, r²SCAN can turn an insulating oxide or halide with moments into a metal.", "r²SCAN can give a metal moments that are too large, or that the real one lacks, and can choose the wrong order."], "caution": "Some of these results are doubtful; see the notes after them.", "values": {"sites": {"Cs": {"Vzz_1e21_V_per_m2": 7.22, "asymmetry": 0.0, "isotope": "133Cs", "quadrupole_coupling_size_MHz": 0.599, "highest_NQR_line_MHz": 0.128}, "Rb": {"Vzz_1e21_V_per_m2": 0.0}, "U": {"Vzz_1e21_V_per_m2": null}, "O1": {"Vzz_1e21_V_per_m2": 1.43, "asymmetry": 0.0, "Vzz_axis": "along ⟨100⟩ (towards a neighbouring U)", "isotope": "17O", "quadrupole_coupling_size_MHz": 0.882, "highest_NQR_line_MHz": 0.265}, "O2": {"Vzz_1e21_V_per_m2": 2.21, "asymmetry": 0.0, "Vzz_axis": "along ⟨100⟩ (towards a neighbouring U)", "isotope": "17O", "quadrupole_coupling_size_MHz": 1.37, "highest_NQR_line_MHz": 0.411}}}, "structure": {"cell": {"a": 9.061}, "sites": [["Cs", "8c", 0.25, 0.25, 0.25], ["Rb", "2a", 0, 0, 0], ["U", "6b", 0, 0.5, 0.5], ["O", "12d", 0.25, 0, 0.5], ["O", "12e", 0.2951, 0, 0]], "relaxed_in": "r²SCAN", "starting_structure": "a calculated one from the Alexandria database"}, "ground_state": {"method": "r²SCAN", "program": "dft", "energy_above_hull_meV_per_atom": 58, "magnetic_order": "ferromagnetic"}, "notes_on_the_results": {"notes": ["In 10²¹ V/m², Vzz comes out as +76.1 (asymmetry 0.00) at U. That isn't given as a value, since the f shell may be partly filled, and this calculation can't be relied on for which of its orbitals are filled.", "By Löwdin's projections, O1's p orbital along the axis of Vzz holds 1.54 electrons, and the two across it 1.60 each on average; O2's p orbital along the axis of Vzz holds 1.49 electrons, and the two across it 1.57 each on average. These counts move charge from anions to cations, so they compare only between sites with like neighbours, and to about 0.03 electron. In our tests an imbalance of under 0.2 electron followed the gradient poorly.", "At Cs, a coarser mesh of k-points may change the gradient by up to a quarter, or by 0.04 × 10²¹ V/m² where it is small.", "The remaining notes are on the crystal's structure and ground state.", "The ground state's Fermi level lies less than 0.1 eV below a gap of about 2.1 eV, with 1 hole between them for every 20 atoms. A functional without exact exchange, or a high symmetry, can spread out a carrier that the real crystal traps.", "The moments vanish in a run with spin–orbit coupling, so the magnetic order that is given may exist only without it."]}, "run_times": {"this_property": ["r²SCAN single point with electric field gradients, 2 runs (20 atoms, spin-polarised): 38 s (7×7×7 k-mesh) and 54 s (8×8×8 k-mesh) on 16 vCPUs (Intel Xeon).", "r²SCAN single point (20 atoms, 7×7×7 k-mesh, spin-polarised): 40 s on 16 vCPUs (Intel Xeon).", "Together these used 35 vCPU-minutes."]}}